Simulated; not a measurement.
{"formula": "Co3TeO8", "space_group": "R-3m", "property": "orbital make-up of the electronic states", "method": {"name": "r²SCAN+U+rVV10 (U = 2.3 eV on Co), with Löwdin's projections of the states", "program": "our DFT code", "known_error": "In our tests on eleven compounds of Cr to Ni, VASP's U, which acts on other orbitals than our DFT code's, gave the d states 1 to 9 points more of the valence edge, in one made the lowest empty state another band's, and moved the d states' centre up by up to 0.4 eV and the anion's p down by up to 0.6 in the five where those were compared, while another choice of orbitals often changes a share by 10 to 60% of itself."}, "notes": ["Our DFT code projects the states on free atoms' orbitals, made orthogonal by Löwdin's method, and our own script averages over energy, so counts and shares are approximate.", "A shell's centre is the mean energy of the middle 80% of its filled states, over all its element's atoms, and its marks are the means around their 10% and 90% points. Its count includes its share of the bonds, so a formally empty shell has one too.", "What a shell has below the lowest energy that is counted, as in the 2s bands of N, O and F, is left out, so its count can be short.", "Energies are from the Fermi level, and states are counted down to −12 eV, or −17 for Te 5s. A shell may have gaps between its marks, so its centre is a mean and needn't be a level. Weight in a distant band can pull a mark far out, and the centre too.", "The U lowers the filled states of the shell that it acts on and raises the empty ones, so these figures depend on its size.", "Densities of states are of both spins, and are converged to about 5%, except beside narrow peaks and in dips. Those at the Fermi level are averaged over about 0.1 eV, so beside a steep edge they take in its tail.", "The rest of the states lies in shells that aren't named, such as most elements' outer s, or in no orbital, as between the atoms. Most metals' empty p shells aren't projected on, so their neighbours' counts and shares take in part of that weight.", "These states are calculated without spin–orbit coupling, which would split Te 5p.", "The remaining notes are on the crystal's structure and ground state.", "r²SCAN+U+rVV10 can choose the wrong magnetic order, or give one to a crystal that really has none."], "caution": "The crystal's structure or ground state is in some doubt; see the notes after the results.", "structure": {"cell": {"a": 5.757, "c": 13.259}, "sites": [["Co", "9d", 0.5, 0, 0.5], ["Te", "3b", 0, 0, 0.5], ["O", "6c", 0, 0, 0.231], ["O", "18h", 0.1651, 0.8349, 0.0928]], "relaxed_in": "r²SCAN+U+rVV10 (U = 2.3 eV on Co)", "starting_structure": "a calculated one from the Materials Project"}, "values": {"filled_shells": {"Co 3d": {"electrons_per_atom": 7.1, "centre_eV": -2.88, "lower_mark_eV": -5.7, "upper_mark_eV": -1.2}, "Te 5s": {"electrons_per_atom": 0.8, "centre_eV": -10.26, "lower_mark_eV": -10.8, "upper_mark_eV": -5.8}, "Te 5p": {"electrons_per_atom": 1.2, "centre_eV": -6.49, "lower_mark_eV": -7.3, "upper_mark_eV": -3.2}, "O 2p": {"electrons_per_atom": 4.9, "centre_eV": -3.8, "lower_mark_eV": -6.6, "upper_mark_eV": -1.4}}, "states_at_the_fermi_level_per_eV_per_atom": 0.039, "mean_states_per_eV_per_atom_in_ranges_from_the_fermi_level": {"−1.5 to 0 eV": 0.5, "−0.3 to 0 eV": 0.093, "0 to 0.3 eV": 0.16, "0 to 1.5 eV": 0.056}, "shares_at_the_fermi_level_percent": {"O 2p": 52, "Co 3d": 47, "the rest": 1}, "states_at_the_fermi_level_per_eV_per_atom_of_its_element": {"Co 3d": 0.072, "Te 5s": 0.0, "Te 5p": 0.0, "O 2p": 0.03}}, "ground_state": {"method": "r²SCAN+U+rVV10", "program": "our DFT code", "energy_above_hull_meV_per_atom": 144, "magnetic_order": "ferromagnetic"}, "notes_on_the_results": {"notes": ["Within 1.5 eV of the Fermi level the density of states, per eV and atom and averaged over about 0.1 eV, is highest (1.25) at the lower end of that range. Unaveraged, it is under 0.002, as in a gap or a very light band, from about +0.47 to +1.67 eV.", "The remaining notes are on the crystal's structure and ground state.", "Another structure of this formula, one from the Materials Project in space group P6_3mc, lies 48 meV per atom below the crystal.", "The crystal comes out as a metal with its U, which suits insulators: a U favours moments, and an order of charges or orbitals that would open a gap can be missed."]}, "run_times": {"this_property": ["Our DFT code, r²SCAN+U+rVV10 single point with density of states (12 atoms, 6×6×6 k-mesh, 14×14×14 k-mesh for the density of states, spin-polarised): 34 s on 16 vCPUs (AMD EPYC)."]}}